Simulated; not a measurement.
{"formula": "InAlP2Se8", "space_group": "P222", "property": "piezoelectric response", "method": {"name": "r²SCAN+rVV10, from the Berry phases and stresses of strained cells, the Born charges and the vibrations at Γ, at 0 K, with the response to a field in r²SCAN", "program": "dft", "known_error": "In our tests of r²SCAN on three crystals like wurtzite, d₃₃ was 2 to 20% from the measured one, and a soft crystal's coefficients, or those whose electrons' and atoms' parts largely cancel, can be much further off."}, "notes": ["The coefficients are the independent ones of one domain, in Voigt's notation, with x along a and y in the plane of a and b. e is for a held strain, and d for a free crystal. Both change sign in the inverted crystal.", "The remaining notes are on the crystal's structure and ground state.", "The gap in r²SCAN+rVV10 is typically 20 to 30% too narrow, by our tests."], "values": {"largest_longitudinal_e_C_per_m2": null, "largest_longitudinal_d_pC_per_N": null, "largest_shear_d_pC_per_N": null, "size_of_hydrostatic_d_pC_per_N": null, "largest_longitudinal_g_mV_m_per_N": null, "largest_thickness_coupling_k2_percent": null, "largest_shear_thickness_coupling_k2_percent": null, "largest_clamped_film_e31f_C_per_m2": null, "largest_harvesting_figure_GPa": null, "e_C_per_m2": null, "d_pC_per_N": null}, "structure": {"cell": {"a": 6.009, "b": 6.404, "c": 9.333}, "sites": [["In", "1a", 0, 0, 0], ["Al", "1g", 0, 0.5, 0.5], ["P", "1c", 0, 0.5, 0], ["P", "1h", 0.5, 0.5, 0.5], ["Se", "4u", 0.2202, 0.2906, 0.1293], ["Se", "4u", 0.2709, 0.2908, 0.6208]], "relaxed_in": "r²SCAN+rVV10", "starting_structure": "a calculated one, made by putting other elements into a structure from the Materials Project or the Crystallography Open Database and relaxing it with the learned potential PET-OMat"}, "ground_state": {"method": "r²SCAN+rVV10", "program": "dft", "energy_above_hull_meV_per_atom": 81, "magnetic_order": "none"}, "notes_on_the_results": {"notes": ["No reliable coefficients were found. With the atoms free, the lowest eigenvalue of the elastic constants, which counts a shear's constant twice, is −1.7 GPa, so in this method the structure is mechanically unstable. The lowest eigenvalue belongs to the strain ε₆, with x along a and y in the plane of a and b. What the strained cells gave in r²SCAN+rVV10 follows. Those numbers are for a cell that is held in this shape, and don't count as results. Elastic constants, with the atoms free and no field: C₁₁ = 53.7, C₁₂ = 0.3, C₁₃ = 8.9, C₂₂ = 50.7, C₂₃ = 6.0, C₃₃ = 11.4, C₄₄ = 2.0, C₅₅ = 8.3 and C₆₆ = −0.8 GPa. Piezoelectric stress coefficients, with x along a and y in the plane of a and b: e₁₄ = 0.05, e₂₅ = −0.01 and e₃₆ = −0.04 C/m²."]}, "run_times": {"this_property": ["r²SCAN+rVV10 finite-difference Γ-point phonons with their ground state (12 atoms, 54 k-points): 8.1 min on 4 vCPUs (Intel Xeon 6975P-C).", "r²SCAN DFPT permittivity and Born charges with their ground state (12 atoms, 54 k-points, further k-points of its own for the field's response): 81 s on 4 vCPUs (Intel Xeon 6975P-C).", "r²SCAN+rVV10 single point with Berry-phase polarisation, 7 runs (12 atoms, 48 k-points): 15 to 45 s each on 4 vCPUs, summing to 3.5 min.", "Together these used 52 vCPU-minutes."]}}